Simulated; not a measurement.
{"formula": "Be4Si2O7(OH)2", "space_group": "Cmc2_1", "property": "a first look at the mean thermal expansion and, from orthorhombic up, each axis's", "method": {"name": "quasi-harmonic phonons in a learned potential, starting from the crystal as relaxed in r²SCAN", "program": "the learned potential PET-MAD", "settings": {"potential": "PET-MAD"}, "run_in": "PET-MAD", "by_quantity": ["bulk modulus: PET-MAD, Reuss's bound at 300 K, on a structure that the potential relaxed and DFT didn't", "Grüneisen parameter: PET-MAD, quasi-harmonic to first order, on a structure that the potential relaxed and DFT didn't, at 300 K", "heat capacity: PET-MAD, quasi-harmonic to first order, at constant pressure, on a structure that the potential relaxed and DFT didn't, at 300 K", "linear thermal expansion: PET-MAD, quasi-harmonic to first order, on a structure that the potential relaxed and DFT didn't, at 300 K; a mean over directions", "mean linear thermal expansion: PET-MAD, quasi-harmonic to first order, on a structure that the potential relaxed and DFT didn't; a mean over directions"], "in_general": "The potential, not DFT, relaxes the crystal, whose phonons are calculated with it pulled and pushed. Grüneisen's relation gives the expansion, at the volume of 0 K. A potential's phonons can change erratically with strain. Which axis expands most is often wrong. The potential gives the forces and stresses. Our own scripts relax the crystal and take its compliance and force constants by finite differences, phonopy interpolates those, and the scripts sum over the modes.", "caveats": ["This first-order formula was chosen here over the full quasi-harmonic one because it matched measured expansions better, and this crystal may have been among those compared."]}, "caution": "Some of these results are doubtful; see the notes after them.", "values": {"mean_linear_thermal_expansion_at_300_K_by_a_learned_potential_in_10⁻⁶/K": 7.7, "mean_linear_thermal_expansion_from_300_to_1000_K_by_a_learned_potential_in_10⁻⁶/K": 11.3, "mean_Grüneisen_parameter_at_300_K_by_a_learned_potential": 0.64, "thermal_pressure_coefficient_at_300_K_by_a_learned_potential_in_MPa/K": 1.59, "Reuss_bulk_modulus_at_300_K_by_a_learned_potential_in_GPa": "67.9 (and 70.3 at 0 K without vibrations)", "heat_capacity_at_constant_pressure_at_300_K_by_a_learned_potential_in_J/(K·mol_of_atoms)": 13.5, "thermal_expansion_along_a_at_300_K_by_a_learned_potential_in_10⁻⁶/K": 4.9, "thermal_expansion_along_b_at_300_K_by_a_learned_potential_in_10⁻⁶/K": 13.4, "thermal_expansion_along_c_at_300_K_by_a_learned_potential_in_10⁻⁶/K": 4.9}, "structure": {"cell": {"a": 8.703, "b": 15.224, "c": 4.564}, "sites": [["Be", "8b", 0.1723, 0.0528, 0], ["Be", "8b", 0.1737, 0.2797, 0.4949], ["H", "4a", 0, 0.1336, 0.7932], ["H", "4a", 0, 0.1997, 0.2804], ["Si", "8b", 0.1749, 0.3859, 0.9966], ["O", "4a", 0, 0.089, 0.9438], ["O", "4a", 0, 0.2439, 0.433], ["O", "4a", 0, 0.4159, 0.9345], ["O", "8b", 0.2065, 0.2905, 0.8448], ["O", "8b", 0.2085, 0.0429, 0.3499], ["O", "8b", 0.2098, 0.3757, 0.345]], "relaxed_in": "r²SCAN", "starting_structure": "a measured one from the Crystallography Open Database"}, "notes_on_the_results": {"notes": ["Thermal expansion, quasi-harmonic to first order, in the learned potential PET-MAD, which learned r²SCAN. The potential itself relaxed the crystal, to 8.89 Å³ per atom, and every value here is for that structure, which DFT didn't relax. The phonons are on a dense mesh, with the crystal pulled and pushed a little. The axes are those of its cell in Cmc2_1, with a = 8.70, b = 15.23 and c = 4.56 Å. The values along them are very unsure: the length of our pulls alone can part two equivalent directions by 10 × 10⁻⁶/K, as it did when hcp Zr was treated as orthorhombic. It leaves out electrons, spins, defects, melting and other changes of phase, and any anharmonicity beyond the modes' shift with strain.", "At 300 K the mean linear coefficient is 7.7 × 10⁻⁶/K: 4.9 along a, 13.4 along b and 4.9 along c. The mean coefficient is 1.9 at 100 K, 5.1 at 200 K, 9.6 at 400 K, 10.7 at 500 K, 12.0 at 700 K and 12.7 at 1000 K, and averages 11.3 from 300 to 1000 K. The modes and the stiffness are kept as at 0 K, so a real crystal's coefficient usually rises further when hot.", "At 300 K the coefficient is the mean Grüneisen parameter, 0.64, times the heat capacity, 2.48 J/(K cm³), over three times the bulk modulus, 68.5 GPa by Reuss's bound, all at the volume that zero-point motion gives at 0 K. The first two multiply to the thermal pressure coefficient, by which the pressure rises at fixed volume: 1.59 MPa/K.", "The lowest third of the modes, at 268 cm⁻¹ on average and with 74% of their kinetic energy on O, have a Grüneisen parameter of 0.58, and add 3.8 × 10⁻⁶/K to the mean coefficient. For the middle third (595 cm⁻¹, 47% on O) those are 0.77 and 3.0, and for the highest (1247 cm⁻¹, 38% on O) 0.57 and 0.9.", "If the cell were held, the thermal pressure would grow by 1.24 along a, 1.91 along b and 1.39 along c, in MPa/K. The compliances that turn that into strain, at the volume of 0 K, are S₁₁ = 4.65, S₂₂ = 7.39, S₃₃ = 4.36, S₁₂ = −0.17, S₁₃ = −0.42 and S₂₃ = −0.31 per TPa.", "Zero-point motion changes the static crystal's volume by +1.44%, and warming to 300 K by a further +0.32%. That takes the bulk modulus from the static crystal's 70.3 GPa to 67.9. The heat capacity at 300 K is 13.4 J/(K·mol of atoms) at constant volume, and 13.5 at constant pressure."], "on_the_method": {"caveats": ["The phonons are on a dense mesh, with the crystal pulled and pushed a little. The axes are those of its cell in Cmc2_1, with a = 8.70, b = 15.23 and c = 4.56 Å. The values along them are very unsure: the length of our pulls alone can part two equivalent directions by 10 × 10⁻⁶/K, as it did when hcp Zr was treated as orthorhombic. It leaves out electrons, spins, defects, melting and other changes of phase, and any anharmonicity beyond the modes' shift with strain."]}}, "run_times": {"this_calculation": ["The learned potential PET-MAD, relaxation (34 atoms): 20 s on 4 vCPUs (AMD EPYC).", "The learned potential PET-MAD, relaxation, and quasi-harmonic phonons in supercells (34-atom unit cell): 5.3 min on 16 vCPUs (Intel Xeon).", "Together these used 86 vCPU-minutes."]}}